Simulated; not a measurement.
{"formula": "ZrTi2As", "space_group": "Cmcm", "property": "plasma frequency and Fermi velocity", "method": {"name": "r²SCAN", "program": "The DFT code and BoltzTraP2 26.3.1", "known_error": "In our tests on 28 metals, its plasma frequencies missed the measured ones by 13% in the median and were mostly too high, most of all in the magnets Fe and FeSn, at 1.7 and 2.6 times the measured."}, "notes": ["BoltzTraP2 interpolated the bands from 630 irreducible k-points. The sums over the Fermi surface are at 300 K, without spin–orbit coupling. The plasma frequency is Drude's, unscreened. All electrons are taken to have one mean free path λ, which isn't calculated. Correlations that make electrons heavier are left out."], "values": {"plasma_frequency_eV": 2.73, "rms_fermi_velocity_1e5_m_per_s": 2.78, "resistivity_times_mean_free_path_1e-16_ohm_m2": 19.6, "lowest_plasma_frequency_eV": 2.0, "highest_plasma_frequency_eV": 3.62, "resistivity_times_mean_free_path_along_best_axis_1e-16_ohm_m2": 11.9, "resistivity_times_mean_free_path_along_worst_axis_1e-16_ohm_m2": 33.5}, "structure": {"cell": {"a": 3.573, "b": 10.046, "c": 7.946}, "sites": [["Zr", "4c", 0, 0.0549, 0.25], ["Ti", "8f", 0, 0.3614, 0.0413], ["As", "4c", 0, 0.7701, 0.25]], "relaxed_in": "r²SCAN", "starting_structure": "a calculated one from the Alexandria database"}, "ground_state": {"method": "r²SCAN", "program": "dft", "energy_above_hull_meV_per_atom": 21, "magnetic_order": "none"}, "notes_on_the_results": {"notes": ["The plasma frequency is 3.62 eV along a, 2.30 along c and 2.00 along b, with a root mean square of 2.73. On their own k-mesh, these sums have 0.66 states per eV and atom at the Fermi level.", "The resistivity times λ is 11.9 × 10⁻¹⁶ Ω m² along a, 25.4 along c and 33.5 along b, with a harmonic mean of 19.6."]}, "run_times": {"this_property": ["r²SCAN single point with band energies (8 atoms, 324 k-points, bands at 120 k-points): 23 s on 4 vCPUs (AMD EPYC).", "r²SCAN single point with band energies, 4 runs (8 atoms, 324 k-points): from 10 s (bands at 248 k-points) to 14 s (bands at 630 k-points) on 16 vCPUs (AMD EPYC), summing to 50 s.", "BoltzTraP2, band interpolation and Boltzmann transport, 3 runs (8 atoms, 7 bands): from 4 s (120 irreducible k-points) to 5 s (630 irreducible k-points) on 4 vCPUs (AMD EPYC), summing to 13 s.", "Together these used 16 vCPU-minutes."]}}